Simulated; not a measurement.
{"material": "amorphous Si₃₅B₂₈Ca₂₂Al₁₅ oxide", "family": "silicate glasses and oxynitrides", "design": {"base": "Si", "second": "B", "second_percent": 28, "third": "Al", "third_percent": 15, "fourth": "Ca", "fourth_percent": 22, "nitrogen": 0}, "nominal_atomic_percent": {"Al": 5.85, "B": 10.92, "Ca": 8.58, "O": 61.01, "Si": 13.65}, "method": "One cell of this glass, which learned potentials quenched from the melt and DFT then relaxed. One cell's values scatter about the glass's. Springs kept the hot anions from pairing. So fast a quench leaves more disorder than a real glass has, and the composition may really crystallise or unmix. VASP then calculated the cells in r²SCAN+rVV10 at one k-point, without spin. A cell counts as relaxed if no force is over 0.15 eV/Å. A learned potential proposes how the ions follow a strain or a field, and directions in which it slides are pinned. That can leave one cell's modulus a fifth too high. The moduli are Voigt's averages, an upper bound. Neighbours are counted within 1.32 times the cation's usual distance to its three nearest anions, and their means are over the cations. The mean bond length averages each kind of bond's median. The formation energy is from the elements' crystals and molecules, whose runs had their own cutoff and k-meshes, with no correction. The electrons' responses are plain r²SCAN's. The spectrum is of independent electrons on a finer mesh, with the empty bands raised by HSE06's shift. Tauc's line is fitted where α is 30,000 to 200,000 per cm, and no gap is given where it ends well below the cells' lowest transitions. The index is at 633 nm, from ε∞ in a finite field, with that spectrum's dispersion.", "check_against_measurements": {"summary": "Against measurements on dense films and bulk glasses of oxides and oxynitrides, this method's mean error, and its root-mean-square error in a change, were: density 1% low and 5% (45 cases); Young's modulus 18% low and 21% (29 cases); index 1% high and 3% (34 cases); dielectric constant κ 3% low and 37% (76 cases); Tauc gap 13% low and 23% (31 cases, and 1 with no value). Over amorphous materials of all sorts, they were 1% high and 2% for 50 bond lengths, and 1% high and 13% for 53 coordination numbers. No formation energy or thermal conductivity was compared.", "properties": {"density": {"bar": "met", "least_change_taken_as_resolved": "12%"}, "Young's modulus": {"bar": "missed, with an error in a change of 21% (23% among films), against a bar of 11% and 64% for predicting no change", "least_change_taken_as_resolved": "26%"}, "refractive index": {"bar": "missed, with an error in a change of 4.1% among films, against a bar of 3.5% and 19% for predicting no change", "least_change_taken_as_resolved": "7%"}, "dielectric constant κ": {"bar": "missed, with an error in a change of 37% (45% among films), against a bar of 15% and 90% for predicting no change", "least_change_taken_as_resolved": "57%"}, "Tauc gap": {"bar": "missed, with an error in a change of 23%, against a bar of 9% and 39% for predicting no change", "least_change_taken_as_resolved": "26%"}, "mean bond length": {"bar": "missed, with an error in a change of 2.7% among films, against a bar of 2% and 22% for predicting no change", "least_change_taken_as_resolved": "4%"}, "mean coordination number": {"bar": "missed, with an error in a change of 13% (15% among films), against a bar of 10% and 69% for predicting no change", "least_change_taken_as_resolved": "17%"}}}, "atoms_in_the_cell": {"Al": 6, "B": 12, "Ca": 9, "O": 62, "Si": 13}, "density_g_per_cm3": 2.488, "youngs_modulus_gpa": 56.288, "mean_coordination": 4.125, "mean_bond_length_angstrom": 1.825, "formation_energy_ev_per_atom": -2.989, "bulk_modulus_gpa": 41.399, "shear_modulus_gpa": 22.102, "failures": [], "structure_from_the_learned_potential": {"cubic_cell_side_angstrom": 11.077, "positions_angstrom": {"Al": [[1.234, 5.511, 2.057], [7.708, 3.624, 7.97], [2.002, 1.921, 6.569], [2.78, 0.678, 9.158], [10.674, 2.935, 8.017], [3.338, 8.726, 0.223]], "B": [[6.272, 5.564, 3.886], [8.366, 10.171, 4.589], [5.359, 10.326, 6.305], [5.045, 10.883, 10.419], [0.631, 0.728, 3.267], [0.594, 7.13, 4.197], [7.362, 9.756, 10.754], [3.244, 4.196, 0.492], [2.49, 8.922, 8.58], [4.794, 6.485, 5.711], [0.997, 10.459, 7.266], [2.712, 6.98, 7.098]], "Ca": [[1.315, 5.03, 5.702], [4.431, 3.079, 9.423], [9.083, 0.058, 7.87], [7.503, 8.328, 2.319], [3.178, 1.052, 1.518], [1.447, 5.981, 9.722], [9.537, 8.336, 6.165], [4.235, 6.792, 2.458], [8.43, 4.784, 2.231]], "O": [[4.515, 7.424, 0.252], [7.139, 4.553, 4.253], [3.126, 2.22, 5.227], [8.479, 5.199, 8.181], [4.866, 0.533, 6.26], [6.951, 8.375, 10.926], [10.423, 0.281, 0.199], [1.549, 6.278, 3.6], [4.141, 10.271, 0.209], [1.859, 0.832, 10.67], [8.163, 0.081, 3.55], [5.515, 9.646, 5.126], [10.482, 8.801, 0.371], [2.915, 8.29, 7.45], [6.515, 6.268, 2.794], [2.824, 4.955, 1.616], [3.15, 4.739, 10.319], [8.588, 9.95, 9.806], [9.138, 6.808, 1.519], [2.126, 10.273, 8.361], [6.42, 5.8, 10.608], [8.602, 10.61, 5.84], [10.846, 4.416, 8.996], [4.278, 0.325, 3.632], [6.841, 3.734, 1.12], [1.739, 6.216, 7.566], [11.031, 4.339, 2.377], [5.051, 5.755, 4.557], [0.012, 1.478, 8.973], [10.613, 0.74, 4.056], [0.675, 3.085, 6.623], [2.437, 8.378, 9.81], [5.657, 9.692, 7.451], [9.446, 2.302, 2.402], [6.366, 10.683, 10.383], [3.734, 2.942, 0.629], [0.562, 8.443, 3.742], [1.007, 1.875, 2.567], [3.467, 6.414, 6.065], [1.459, 10.76, 2.955], [5.751, 7.162, 6.339], [5.247, 8.934, 2.629], [9.0, 2.467, 7.816], [0.1, 2.712, 0.307], [1.346, 0.316, 6.388], [8.758, 4.547, 10.7], [4.478, 0.742, 9.597], [10.999, 9.731, 7.437], [2.404, 8.612, 1.698], [8.405, 2.418, 4.763], [5.51, 7.574, 8.869], [6.662, 3.44, 6.61], [10.046, 6.691, 9.954], [0.626, 6.508, 0.775], [10.922, 6.685, 5.196], [8.421, 8.873, 4.24], [2.786, 2.058, 8.125], [3.117, 9.085, 4.126], [5.709, 2.33, 4.455], [7.862, 8.205, 7.55], [8.134, 10.079, 0.953], [6.676, 3.477, 9.429]], "Si": [[9.506, 10.048, 0.079], [9.098, 1.365, 3.738], [9.499, 5.247, 9.409], [10.248, 7.188, 0.459], [4.6, 9.754, 3.802], [5.866, 7.286, 10.412], [6.968, 3.134, 5.084], [7.105, 4.322, 10.774], [6.305, 8.151, 7.552], [10.912, 2.822, 1.895], [4.473, 1.395, 4.917], [1.849, 9.176, 3.105], [0.324, 1.332, 10.534]]}}, "structure_relaxed_by_dft": {"cubic_cell_side_angstrom": 11.028, "positions_angstrom": {"Al": [[1.246, 5.48, 2.047], [7.665, 3.59, 7.965], [1.994, 1.92, 6.509], [2.788, 0.69, 9.111], [10.631, 2.92, 7.982], [3.347, 8.693, 0.219]], "B": [[6.238, 5.548, 3.875], [8.286, 10.115, 4.585], [5.321, 10.281, 6.293], [5.064, 10.84, 10.333], [0.637, 0.73, 3.263], [0.551, 7.11, 4.141], [7.368, 9.689, 10.683], [3.244, 4.182, 0.459], [2.48, 8.898, 8.524], [4.733, 6.426, 5.695], [1.006, 10.416, 7.194], [2.628, 6.95, 7.036]], "Ca": [[1.243, 4.995, 5.628], [4.415, 3.104, 9.324], [9.029, 0.068, 7.844], [7.454, 8.299, 2.309], [3.222, 1.065, 1.51], [1.431, 5.982, 9.646], [9.475, 8.282, 6.153], [4.193, 6.76, 2.462], [8.414, 4.782, 2.27]], "O": [[4.505, 7.379, 0.275], [7.128, 4.574, 4.29], [3.114, 2.24, 5.174], [8.416, 5.174, 8.17], [4.855, 0.553, 6.234], [6.952, 8.306, 10.861], [10.404, 0.305, 0.243], [1.558, 6.284, 3.574], [4.161, 10.231, 0.182], [1.885, 0.837, 10.63], [8.079, 0.076, 3.537], [5.494, 9.601, 5.113], [10.489, 8.776, 0.401], [2.874, 8.253, 7.386], [6.482, 6.239, 2.773], [2.827, 4.911, 1.609], [3.13, 4.746, 10.243], [8.62, 9.883, 9.761], [9.121, 6.796, 1.55], [2.121, 10.249, 8.309], [6.391, 5.726, 10.6], [8.517, 10.57, 5.833], [10.798, 4.4, 8.958], [4.268, 0.329, 3.615], [6.839, 3.671, 1.19], [1.596, 6.238, 7.473], [10.98, 4.336, 2.402], [5.002, 5.723, 4.527], [0.024, 1.47, 8.94], [10.552, 0.709, 4.029], [0.653, 3.061, 6.57], [2.448, 8.354, 9.755], [5.565, 9.626, 7.443], [9.407, 2.28, 2.38], [6.383, 10.614, 10.275], [3.751, 2.93, 0.572], [0.535, 8.43, 3.709], [1.019, 1.897, 2.596], [3.41, 6.321, 6.061], [1.475, 10.73, 2.93], [5.687, 7.109, 6.318], [5.216, 8.896, 2.606], [8.962, 2.452, 7.781], [0.14, 2.73, 0.314], [1.371, 0.308, 6.303], [8.737, 4.509, 10.695], [4.492, 0.759, 9.52], [10.958, 9.687, 7.37], [2.402, 8.579, 1.684], [8.382, 2.421, 4.743], [5.458, 7.478, 8.842], [6.609, 3.405, 6.61], [9.985, 6.675, 9.927], [0.648, 6.469, 0.762], [10.792, 6.629, 5.095], [8.353, 8.815, 4.243], [2.763, 2.065, 8.07], [3.099, 9.041, 4.124], [5.696, 2.345, 4.413], [7.797, 8.169, 7.542], [8.113, 10.033, 0.953], [6.666, 3.413, 9.433]], "Si": [[9.5, 10.013, 0.103], [9.043, 1.343, 3.715], [9.449, 5.222, 9.392], [10.223, 7.167, 0.476], [4.582, 9.711, 3.792], [5.849, 7.214, 10.385], [6.947, 3.134, 5.078], [7.084, 4.252, 10.786], [6.239, 8.094, 7.535], [10.872, 2.821, 1.898], [4.464, 1.411, 4.886], [1.841, 9.146, 3.086], [0.35, 1.34, 10.502]]}}, "run_times": ["melt and quench on the learned potential PET-MAD-S 1.6 (with VASP's single points, to correct its pressure), 6 runs (98 to 102 atoms): 2,841 to 8,185 s each on 4 vCPUs (AMD EPYC, Intel Xeon).", "r²SCAN+rVV10 relaxation in VASP, 6 runs (98 to 102 atoms): 354 to 1,032 s each on 16 vCPUs (AMD EPYC, Intel Xeon).", "r²SCAN response to a field in VASP, 4 runs (98 to 100 atoms): 1,713 to 2,471 s each on 16 vCPUs (AMD EPYC).", "r²SCAN+rVV10 force constants in VASP, 4 runs (98 to 100 atoms): 540 to 952 s each on 16 vCPUs (AMD EPYC, Intel Xeon).", "r²SCAN+rVV10 elastic constants in VASP, 6 runs (98 to 102 atoms): 854 to 1,527 s each on 16 vCPUs (AMD EPYC, Intel Xeon).", "HSE06 levels in VASP, 4 runs (98 to 100 atoms): 184 to 236 s each on 16 vCPUs (AMD EPYC).", "r²SCAN optical spectrum in VASP, 4 runs (98 to 100 atoms): 347 to 797 s each on 16 vCPUs (AMD EPYC, Intel Xeon).", "r²SCAN response to a field in VASP (again, by damped steps, as the Born charges had missed their sum rule), 2 runs (100 atoms): 1,430 to 1,923 s each on 16 vCPUs (AMD EPYC, Intel Xeon)."]}